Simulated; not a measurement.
{"formula": "YSc4Hf", "space_group": "Amm2", "property": "electric field gradients and quadrupole couplings", "method": {"name": "r²SCAN", "program": "dft", "known_error": "In our tests on 74 crystals, none a known magnet or with a U, 83 quadrupole couplings lay typically 10% from the measured ones, but small ones can be far off, and in four salts with nearly degenerate d orbitals Fe's Mössbauer splittings were mostly 1.6 to 3 times too large."}, "notes": ["The gradients are for atoms at rest. Vzz is the tensor's principal value of largest size. A coupling is the size of eQVzz/h, for the isotope's tabulated quadrupole moment Q (Stone, IAEA, INDC(NDS)-0833, 2021). A site's number counts its element's sites in the structure's order.", "Spin–orbit coupling is left out, which can move the gradients at and beside Hf. In our tests it moved some heavy elements' by next to nothing, and Bi's in Bi₂Se₃ by over half.", "The gradients are those of the magnetic state, whose order, uneven filling of the orbitals or slight distortion can give a site a gradient or an asymmetry that the structure's symmetry forbids. Where it makes a site's atoms differ, the largest is given. An NQR line leaves out the hyperfine field of that order, which would split it."], "caution": "Some of these results are doubtful; see the notes after them.", "values": {"sites": {"Y": {"Vzz_1e21_V_per_m2": -3.97, "asymmetry": 0.02}, "Sc1": {"Vzz_1e21_V_per_m2": 0.83, "asymmetry": 0.41, "Vzz_axis": "along b (towards a neighbouring Sc)", "isotope": "45Sc", "quadrupole_coupling_size_MHz": 4.42, "highest_NQR_line_MHz": 0.93}, "Sc2": {"Vzz_1e21_V_per_m2": 1.15, "asymmetry": 0.26, "Vzz_axis": "along c", "isotope": "45Sc", "quadrupole_coupling_size_MHz": 6.12, "highest_NQR_line_MHz": 1.3}, "Sc3": {"Vzz_1e21_V_per_m2": -2.32, "asymmetry": 0.82, "Vzz_axis": "along c", "isotope": "45Sc", "quadrupole_coupling_size_MHz": 12.3, "highest_NQR_line_MHz": 2.45}, "Sc4": {"Vzz_1e21_V_per_m2": 2.37, "asymmetry": 0.21, "Vzz_axis": "along a", "isotope": "45Sc", "quadrupole_coupling_size_MHz": 12.6, "highest_NQR_line_MHz": 2.68}, "Hf": {"Vzz_1e21_V_per_m2": -11.1, "asymmetry": 0.47, "isotope": "177Hf", "quadrupole_coupling_size_MHz": 903, "highest_NQR_line_MHz": 189}}}, "structure": {"cell": {"a": 5.267, "b": 3.321, "c": 17.529}, "sites": [["Y", "2a", 0, 0, 0], ["Sc", "2a", 0, 0, 0.3271], ["Sc", "2a", 0, 0, 0.671], ["Sc", "2b", 0.5, 0, 0.5653], ["Sc", "2b", 0.5, 0, 0.8828], ["Hf", "2b", 0.5, 0, 0.2224]], "relaxed_in": "r²SCAN", "starting_structure": "a calculated one from the Alexandria database"}, "ground_state": {"method": "r²SCAN", "program": "dft", "energy_above_hull_meV_per_atom": 64, "magnetic_order": "ferromagnetic", "kind_of_order_is_decided_in_this_method": false}, "notes_on_the_results": {"notes": ["At Y and Hf, a coarser mesh of k-points may change the gradient by up to a quarter, or by 0.04 × 10²¹ V/m² where it is small.", "Where the asymmetry is near 1, Vzz's sign and axis say little.", "The remaining notes are on the crystal's structure and ground state.", "The magnetic order is undecided, since the lowest states are too close to rank with confidence. DFT often gives a metal weak moments that the real one lacks, so this one's may not be real."]}, "run_times": {"this_property": ["r²SCAN single point with electric field gradients, 2 runs (6 atoms, spin-polarised): 80 s (1,280 k-points) and 2.4 min (2,500 k-points) on 16 vCPUs (AMD EPYC)."]}}